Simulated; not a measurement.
{"formula": "Cu2HgSiS4", "space_group": "I-42m", "property": "elastic stiffness", "method": {"name": "r²SCAN, from the stresses under strains of about 1% with the atoms relaxed, at 0 K", "program": "dft", "known_error": "In our tests of r²SCAN on semiconductors and insulators without moments, the bulk modulus was typically 6% from the measured one (167 crystals), and the shear modulus 4%, mostly too high (57)."}, "notes": ["The constants are the independent ones, in Voigt's notation, with x along a and y in the plane of a and b.", "The first three moduli are a polycrystal's, as Hill's means of Reuss's and Voigt's bounds, and they give the sound speeds and the Debye temperature. The hydrostatic bulk modulus is a single crystal's, in the limit of zero pressure. The minimum conductivity is Cahill's estimate of what vibrations alone would carry in the same solid fully disordered, at high temperature, and isn't the crystal's.", "An elastically stable crystal can still have unstable vibrations.", "The values leave out spin–orbit coupling.", "The remaining notes are on the crystal's structure and ground state.", "r²SCAN puts Cu's and Ag's filled d levels too high, so such a compound's gap is typically 0.6 to 1.1 eV too narrow, and can close."], "values": {"bulk_modulus_GPa": 80.8, "shear_modulus_GPa": 30.4, "young_modulus_GPa": 81.1, "poisson_ratio": 0.33, "elastically_stable": true, "elastic_constants_GPa": {"C11": 109, "C12": 70.9, "C13": 66.9, "C33": 100, "C44": 39.5, "C66": 46.5}, "density_g_per_cm3": 5.23, "hydrostatic_bulk_modulus_GPa": 80.6, "bulk_modulus_bounds_GPa": [80.6, 80.9], "shear_modulus_bounds_GPa": [28.2, 32.7], "universal_anisotropy_index": 0.81, "bulk_over_shear_modulus": 2.65, "young_moduli_along_x_y_z_GPa": [54.0, 54.0, 50.7], "linear_compressibilities_along_x_y_z_per_TPa": [3.66, 3.66, 5.08], "longitudinal_sound_speed_km_per_s": 4.82, "transverse_sound_speed_km_per_s": 2.41, "mean_sound_speed_km_per_s": 2.71, "debye_temperature_K": 301, "minimum_lattice_thermal_conductivity_W_per_m_K": 0.75}, "measured": ["Measured on Cu2HgSiS4 (orthorhombic, Pmn21): density 5.2271 g/cm³ (X-ray density)."], "structure": {"cell": {"a": 5.467, "c": 10.276}, "sites": [["Cu", "4d", 0, 0.5, 0.25], ["Hg", "2a", 0, 0, 0], ["Si", "2b", 0, 0, 0.5], ["S", "8i", 0.2167, 0.2167, 0.3692]], "relaxed_in": "r²SCAN", "starting_structure": "a calculated one from the Alexandria database"}, "ground_state": {"method": "r²SCAN", "program": "dft", "energy_above_hull_meV_per_atom": 0, "magnetic_order": "none"}, "run_times": {"this_property": ["r²SCAN relaxation in a fixed cell for the elastic constants, 5 runs (8 atoms, 392 k-points): from 10 s (2 steps) to 26 s (5 steps) on 16 vCPUs (AMD EPYC), summing to 1.7 min.", "r²SCAN single point for the elastic constants (8 atoms, 392 k-points): 15 s on 4 vCPUs (AMD EPYC).", "Together these used 28 vCPU-minutes."]}}